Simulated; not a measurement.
{"formula": "MoOF4", "space_group": "P2_1/c", "property": "infrared spectrum", "method": {"name": "r²SCAN+rVV10, from the harmonic vibrations at Γ and the Born charges, with the response to a field in r²SCAN", "program": "dft", "known_error": "In our tests of r²SCAN on 200 measured infrared and Raman lines of 41 crystals, half of the frequencies were within 1.6% and nine in ten within 7%, soft ones worst, but no intensity was compared with a measurement."}, "notes": ["By symmetry, the optical modes are 36Ag + 36Bg, seen in Raman spectra alone; and 35Au + 34Bu, seen in infrared spectra alone.", "Only a few kinds of bond are examined in naming a mode's motion, so it may also stretch others.", "The lines are at their harmonic, transverse frequencies. Stability away from Γ wasn't calculated. Intensities are areas, averaged over directions and for a mole of the formula as it's written. A relative one has the largest as 100, and is null where symmetry forbids the line. Brackets give the direction of the field that is absorbed. Only the main shares of the kinetic energy are given.", "The remaining notes are on the crystal's structure and ground state.", "In a wide-gap oxide of Ti, V, Nb, Ta, Mo or W, the gap in r²SCAN+rVV10 is typically 0 to 15% below the measured edge of absorption, by our tests."], "structure": {"cell": {"a": 5.364, "b": 16.391, "c": 7.669, "beta": 92.29}, "sites": [["Mo", "4e", 0.2334, 0.1087, 0.0928], ["Mo", "4e", 0.241, 0.6429, 0.0108], ["O", "4e", 0.0624, 0.6399, 0.8307], ["O", "4e", 0.3853, 0.0717, 0.9277], ["F", "4e", 0.0124, 0.1613, 0.3202], ["F", "4e", 0.0889, 0.582, 0.4723], ["F", "4e", 0.1926, 0.2158, 0.0279], ["F", "4e", 0.2305, 0.5375, 0.0917], ["F", "4e", 0.2496, 0.0241, 0.2503], ["F", "4e", 0.3007, 0.753, 0.0377], ["F", "4e", 0.4505, 0.1271, 0.5757], ["F", "4e", 0.5099, 0.1506, 0.2349]], "relaxed_in": "r²SCAN+rVV10", "starting_structure": "a measured one from the Crystallography Open Database"}, "values": {"infrared_active_lines": 69, "strongest_line_cm-1": 697, "its_intensity_km_per_mol": 310, "total_intensity_km_per_mol": 1767, "highest_polar_longitudinal_frequency_cm-1": 1092, "lines": [{"frequency_cm-1": 26, "symmetry": "Au (∥ b)", "relative_intensity": 0, "raman_active": false, "kinetic_energy": "Mo 52%, F 40%"}, {"frequency_cm-1": 27, "symmetry": "Ag", "relative_intensity": null, "raman_active": true, "kinetic_energy": "Mo 49%, F 42%"}, {"frequency_cm-1": 36, "symmetry": "Ag", "relative_intensity": null, "raman_active": true, "kinetic_energy": "Mo 50%, F 42%"}, {"frequency_cm-1": 36, "symmetry": "Bg", "relative_intensity": null, "raman_active": true, "kinetic_energy": "F 43%, Mo 41%, O 16%"}, {"frequency_cm-1": 37, "symmetry": "Au (∥ b)", "relative_intensity": 0, "raman_active": false, "kinetic_energy": "Mo 51%, F 38%"}, {"frequency_cm-1": 40, "symmetry": "Bu (⊥ b)", "relative_intensity": 0, "raman_active": false, "kinetic_energy": "F 45%, Mo 42%"}, {"frequency_cm-1": 43, "symmetry": "Bg", "relative_intensity": null, "raman_active": true, "kinetic_energy": "F 53%, Mo 39%"}, {"frequency_cm-1": 47, "symmetry": "Bg", "relative_intensity": null, "raman_active": true, "kinetic_energy": "F 54%, Mo 41%"}, {"frequency_cm-1": 47, "symmetry": "Bu (⊥ b)", "relative_intensity": 0, "raman_active": false, "kinetic_energy": "F 45%, Mo 44%"}, {"frequency_cm-1": 54, "symmetry": "Ag", "relative_intensity": null, "raman_active": true, "kinetic_energy": "Mo 45%, F 42%"}, {"frequency_cm-1": 55, "symmetry": "Au (∥ b)", "relative_intensity": 0, "raman_active": false, "kinetic_energy": "F 52%, Mo 32%, O 16%"}, {"frequency_cm-1": 58, "symmetry": "Bg", "relative_intensity": null, "raman_active": true, "kinetic_energy": "F 47%, Mo 41%"}, {"frequency_cm-1": 60, "symmetry": "Ag", "relative_intensity": null, "raman_active": true, "kinetic_energy": "F 70%, O 15%"}, {"frequency_cm-1": 68, "symmetry": "Au (∥ b)", "relative_intensity": 0, "raman_active": false, "kinetic_energy": "F 74%, O 15%"}, {"frequency_cm-1": 69, "symmetry": "Bu (⊥ b)", "relative_intensity": 0, "raman_active": false, "kinetic_energy": "F 69%, O 25%"}, {"frequency_cm-1": 74, "symmetry": "Ag", "relative_intensity": null, "raman_active": true, "kinetic_energy": "F 59%, Mo 24%, O 18%"}, {"frequency_cm-1": 77, "symmetry": "Bg", "relative_intensity": null, "raman_active": true, "kinetic_energy": "F 66%, O 18%, Mo 16%"}, {"frequency_cm-1": 79, "symmetry": "Au (∥ b)", "relative_intensity": 0, "raman_active": false, "kinetic_energy": "F 66%, O 17%, Mo 17%"}, {"frequency_cm-1": 80, "symmetry": "Ag", "relative_intensity": null, "raman_active": true, "kinetic_energy": "F 64%, Mo 27%"}, {"frequency_cm-1": 81, "symmetry": "Bu (⊥ b)", "relative_intensity": 0, "raman_active": false, "kinetic_energy": "F 68%, Mo 20%"}, {"frequency_cm-1": 82, "symmetry": "Au (∥ b)", "relative_intensity": 0, "raman_active": false, "kinetic_energy": "F 75%"}, {"frequency_cm-1": 82, "symmetry": "Bg", "relative_intensity": null, "raman_active": true, "kinetic_energy": "F 52%, Mo 37%"}, {"frequency_cm-1": 84, "symmetry": "Bu (⊥ b)", "relative_intensity": 0, "raman_active": false, "kinetic_energy": "F 72%, Mo 18%"}, {"frequency_cm-1": 89, "symmetry": "Bg", "relative_intensity": null, "raman_active": true, "kinetic_energy": "F 73%"}, {"frequency_cm-1": 89, "symmetry": "Ag", "relative_intensity": null, "raman_active": true, "kinetic_energy": "F 67%, Mo 22%"}, {"frequency_cm-1": 99, "symmetry": "Au (∥ b)", "relative_intensity": 0, "raman_active": false, "kinetic_energy": "F 62%, Mo 24%"}, {"frequency_cm-1": 105, "symmetry": "Bg", "relative_intensity": null, "raman_active": true, "kinetic_energy": "F 56%, Mo 28%, O 16%"}, {"frequency_cm-1": 110, "symmetry": "Bu (⊥ b)", "relative_intensity": 2, "raman_active": false, "kinetic_energy": "F 75%, O 15%"}, {"frequency_cm-1": 114, "symmetry": "Ag", "relative_intensity": null, "raman_active": true, "kinetic_energy": "F 63%, Mo 22%"}, {"frequency_cm-1": 122, "symmetry": "Bg", "relative_intensity": null, "raman_active": true, "kinetic_energy": "F 44%, Mo 39%, O 17%"}, {"frequency_cm-1": 122, "symmetry": "Bu (⊥ b)", "relative_intensity": 3, "raman_active": false, "kinetic_energy": "F 59%, Mo 23%, O 18%"}, {"frequency_cm-1": 125, "symmetry": "Au (∥ b)", "relative_intensity": 0, "raman_active": false, "kinetic_energy": "Mo 43%, F 40%, O 16%"}, {"frequency_cm-1": 126, "symmetry": "Ag", "relative_intensity": null, "raman_active": true, "kinetic_energy": "F 58%, Mo 25%, O 17%"}, {"frequency_cm-1": 129, "symmetry": "Au (∥ b)", "relative_intensity": 0, "raman_active": false, "kinetic_energy": "F 79%, O 16%"}, {"frequency_cm-1": 134, "symmetry": "Bg", "relative_intensity": null, "raman_active": true, "kinetic_energy": "F 75%, O 19%"}, {"frequency_cm-1": 135, "symmetry": "Bu (⊥ b)", "relative_intensity": 6, "raman_active": false, "kinetic_energy": "F 55%, Mo 24%, O 21%"}, {"frequency_cm-1": 135, "symmetry": "Ag", "relative_intensity": null, "raman_active": true, "kinetic_energy": "F 61%, O 25%"}, {"frequency_cm-1": 151, "symmetry": "Au (∥ b)", "relative_intensity": 0, "raman_active": false, "kinetic_energy": "F 77%, O 20%"}, {"frequency_cm-1": 153, "symmetry": "Bu (⊥ b)", "relative_intensity": 0, "raman_active": false, "kinetic_energy": "F 74%, Mo 16%"}, {"frequency_cm-1": 157, "symmetry": "Bg", "relative_intensity": null, "raman_active": true, "kinetic_energy": "F 80%, O 18%"}, {"frequency_cm-1": 162, "symmetry": "Ag", "relative_intensity": null, "raman_active": true, "kinetic_energy": "F 74%, Mo 15%"}, {"frequency_cm-1": 166, "symmetry": "Au (∥ b)", "relative_intensity": 0, "raman_active": false, "kinetic_energy": "F 73%, Mo 23%"}, {"frequency_cm-1": 166, "symmetry": "Bu (⊥ b)", "relative_intensity": 2, "raman_active": false, "kinetic_energy": "F 81%"}, {"frequency_cm-1": 169, "symmetry": "Ag", "relative_intensity": null, "raman_active": true, "kinetic_energy": "F 91%"}, {"frequency_cm-1": 170, "symmetry": "Bu (⊥ b)", "relative_intensity": 8, "raman_active": false, "kinetic_energy": "F 87%"}, {"frequency_cm-1": 171, "symmetry": "Ag", "relative_intensity": null, "raman_active": true, "kinetic_energy": "F 76%"}, {"frequency_cm-1": 171, "symmetry": "Bg", "relative_intensity": null, "raman_active": true, "kinetic_energy": "F 73%, Mo 19%"}, {"frequency_cm-1": 173, "symmetry": "Au (∥ b)", "relative_intensity": 0, "raman_active": false, "kinetic_energy": "F 92%"}, {"frequency_cm-1": 175, "symmetry": "Bg", "relative_intensity": null, "raman_active": true, "kinetic_energy": "F 92%"}, {"frequency_cm-1": 178, "symmetry": "Bu (⊥ b)", "relative_intensity": 2, "raman_active": false, "kinetic_energy": "F 87%"}, {"frequency_cm-1": 181, "symmetry": "Ag", "relative_intensity": null, "raman_active": true, "kinetic_energy": "F 89%"}, {"frequency_cm-1": 188, "symmetry": "Au (∥ b)", "relative_intensity": 0, "raman_active": false, "kinetic_energy": "F 97%"}, {"frequency_cm-1": 189, "symmetry": "Bg", "relative_intensity": null, "raman_active": true, "kinetic_energy": "F 97%"}, {"frequency_cm-1": 214, "symmetry": "Au (∥ b)", "relative_intensity": 0, "raman_active": false, "kinetic_energy": "F 86%"}, {"frequency_cm-1": 216, "symmetry": "Ag", "relative_intensity": null, "raman_active": true, "kinetic_energy": "F 77%, Mo 20%"}, {"frequency_cm-1": 219, "symmetry": "Bu (⊥ b)", "relative_intensity": 1, "raman_active": false, "kinetic_energy": "F 83%"}, {"frequency_cm-1": 219, "symmetry": "Bg", "relative_intensity": null, "raman_active": true, "kinetic_energy": "F 85%"}, {"frequency_cm-1": 223, "symmetry": "Bu (⊥ b)", "relative_intensity": 8, "raman_active": false, "kinetic_energy": "F 80%, Mo 17%"}, {"frequency_cm-1": 223, "symmetry": "Ag", "relative_intensity": null, "raman_active": true, "kinetic_energy": "F 82%"}, {"frequency_cm-1": 226, "symmetry": "Bg", "relative_intensity": null, "raman_active": true, "kinetic_energy": "F 79%, Mo 16%"}, {"frequency_cm-1": 230, "symmetry": "Au (∥ b)", "relative_intensity": 0, "raman_active": false, "kinetic_energy": "F 82%"}, {"frequency_cm-1": 239, "symmetry": "Au (∥ b)", "relative_intensity": 4, "raman_active": false, "kinetic_energy": "F 74%, Mo 22%"}, {"frequency_cm-1": 241, "symmetry": "Bg", "relative_intensity": null, "raman_active": true, "kinetic_energy": "F 70%, Mo 24%"}, {"frequency_cm-1": 244, "symmetry": "Bu (⊥ b)", "relative_intensity": 3, "raman_active": false, "kinetic_energy": "F 87%"}, {"frequency_cm-1": 244, "symmetry": "Au (∥ b)", "relative_intensity": 3, "raman_active": false, "kinetic_energy": "F 74%, Mo 20%"}, {"frequency_cm-1": 246, "symmetry": "Ag", "relative_intensity": null, "raman_active": true, "kinetic_energy": "F 84%"}, {"frequency_cm-1": 248, "symmetry": "Bg", "relative_intensity": null, "raman_active": true, "kinetic_energy": "F 76%, Mo 16%"}, {"frequency_cm-1": 250, "symmetry": "Bu (⊥ b)", "relative_intensity": 9, "raman_active": false, "kinetic_energy": "F 81%"}, {"frequency_cm-1": 251, "symmetry": "Ag", "relative_intensity": null, "raman_active": true, "kinetic_energy": "F 84%"}, {"frequency_cm-1": 255, "symmetry": "Au (∥ b)", "relative_intensity": 3, "raman_active": false, "kinetic_energy": "F 82%"}, {"frequency_cm-1": 256, "symmetry": "Bu (⊥ b)", "relative_intensity": 21, "raman_active": false, "kinetic_energy": "F 71%, Mo 23%"}, {"frequency_cm-1": 259, "symmetry": "Ag", "relative_intensity": null, "raman_active": true, "kinetic_energy": "F 80%, Mo 16%"}, {"frequency_cm-1": 261, "symmetry": "Bg", "relative_intensity": null, "raman_active": true, "kinetic_energy": "F 91%"}, {"frequency_cm-1": 265, "symmetry": "Bu (⊥ b)", "relative_intensity": 0, "raman_active": false, "kinetic_energy": "F 78%, Mo 17%"}, {"frequency_cm-1": 265, "symmetry": "Ag", "relative_intensity": null, "raman_active": true, "kinetic_energy": "F 75%, Mo 19%"}, {"frequency_cm-1": 267, "symmetry": "Au (∥ b)", "relative_intensity": 0, "raman_active": false, "kinetic_energy": "F 67%, Mo 26%"}, {"frequency_cm-1": 272, "symmetry": "Bg", "relative_intensity": null, "raman_active": true, "kinetic_energy": "F 70%, Mo 23%"}, {"frequency_cm-1": 299, "symmetry": "Bu (⊥ b)", "relative_intensity": 1, "raman_active": false, "kinetic_energy": "O 53%, F 38%"}, {"frequency_cm-1": 300, "symmetry": "Au (∥ b)", "relative_intensity": 0, "raman_active": false, "kinetic_energy": "O 48%, F 46%"}, {"frequency_cm-1": 302, "symmetry": "Ag", "relative_intensity": null, "raman_active": true, "kinetic_energy": "O 54%, F 38%"}, {"frequency_cm-1": 304, "symmetry": "Bg", "relative_intensity": null, "raman_active": true, "kinetic_energy": "O 47%, F 46%"}, {"frequency_cm-1": 308, "symmetry": "Au (∥ b)", "relative_intensity": 2, "raman_active": false, "kinetic_energy": "O 58%, F 31%"}, {"frequency_cm-1": 308, "symmetry": "Bu (⊥ b)", "relative_intensity": 0, "raman_active": false, "kinetic_energy": "O 57%, F 34%"}, {"frequency_cm-1": 310, "symmetry": "Ag", "relative_intensity": null, "raman_active": true, "kinetic_energy": "O 57%, F 31%"}, {"frequency_cm-1": 311, "symmetry": "Bu (⊥ b)", "relative_intensity": 1, "raman_active": false, "kinetic_energy": "O 59%, F 31%"}, {"frequency_cm-1": 311, "symmetry": "Au (∥ b)", "relative_intensity": 4, "raman_active": false, "kinetic_energy": "O 54%, F 36%"}, {"frequency_cm-1": 313, "symmetry": "Bg", "relative_intensity": null, "raman_active": true, "kinetic_energy": "O 55%, F 33%"}, {"frequency_cm-1": 317, "symmetry": "Ag", "relative_intensity": null, "raman_active": true, "kinetic_energy": "O 49%, F 45%"}, {"frequency_cm-1": 317, "symmetry": "Au (∥ b)", "relative_intensity": 0, "raman_active": false, "kinetic_energy": "O 50%, F 42%"}, {"frequency_cm-1": 317, "symmetry": "Bg", "relative_intensity": null, "raman_active": true, "kinetic_energy": "O 49%, F 44%"}, {"frequency_cm-1": 317, "symmetry": "Bu (⊥ b)", "relative_intensity": 0, "raman_active": false, "kinetic_energy": "O 48%, F 46%"}, {"frequency_cm-1": 322, "symmetry": "Ag", "relative_intensity": null, "raman_active": true, "kinetic_energy": "O 56%, F 39%"}, {"frequency_cm-1": 324, "symmetry": "Bg", "relative_intensity": null, "raman_active": true, "kinetic_energy": "O 58%, F 36%"}, {"frequency_cm-1": 335, "symmetry": "Bu (⊥ b)", "relative_intensity": 0, "raman_active": false, "kinetic_energy": "F 97%"}, {"frequency_cm-1": 335, "symmetry": "Au (∥ b)", "relative_intensity": 0, "raman_active": false, "kinetic_energy": "F 88%"}, {"frequency_cm-1": 336, "symmetry": "Bg", "relative_intensity": null, "raman_active": true, "kinetic_energy": "F 87%"}, {"frequency_cm-1": 336, "symmetry": "Ag", "relative_intensity": null, "raman_active": true, "kinetic_energy": "F 96%"}, {"frequency_cm-1": 341, "symmetry": "Bu (⊥ b)", "relative_intensity": 0, "raman_active": false, "kinetic_energy": "F 89%"}, {"frequency_cm-1": 342, "symmetry": "Ag", "relative_intensity": null, "raman_active": true, "kinetic_energy": "F 87%"}, {"frequency_cm-1": 343, "symmetry": "Au (∥ b)", "relative_intensity": 3, "raman_active": false, "kinetic_energy": "F 97%"}, {"frequency_cm-1": 346, "symmetry": "Bg", "relative_intensity": null, "raman_active": true, "kinetic_energy": "F 94%"}, {"frequency_cm-1": 520, "symmetry": "Bu (⊥ b)", "relative_intensity": 56, "raman_active": false, "kinetic_energy": "F 91%"}, {"frequency_cm-1": 520, "symmetry": "Ag", "relative_intensity": null, "raman_active": true, "kinetic_energy": "F 92%"}, {"frequency_cm-1": 524, "symmetry": "Au (∥ b)", "relative_intensity": 1, "raman_active": false, "kinetic_energy": "F 91%"}, {"frequency_cm-1": 525, "symmetry": "Bg", "relative_intensity": null, "raman_active": true, "kinetic_energy": "F 91%"}, {"frequency_cm-1": 546, "symmetry": "Ag", "relative_intensity": null, "raman_active": true, "kinetic_energy": "F 95%"}, {"frequency_cm-1": 546, "symmetry": "Bu (⊥ b)", "relative_intensity": 45, "raman_active": false, "kinetic_energy": "F 93%"}, {"frequency_cm-1": 548, "symmetry": "Au (∥ b)", "relative_intensity": 3, "raman_active": false, "kinetic_energy": "F 94%"}, {"frequency_cm-1": 550, "symmetry": "Bg", "relative_intensity": null, "raman_active": true, "kinetic_energy": "F 95%"}, {"frequency_cm-1": 663, "symmetry": "Ag", "relative_intensity": null, "raman_active": true, "kinetic_energy": "F 88%"}, {"frequency_cm-1": 667, "symmetry": "Au (∥ b)", "relative_intensity": 2, "raman_active": false, "kinetic_energy": "F 86%"}, {"frequency_cm-1": 669, "symmetry": "Bu (⊥ b)", "relative_intensity": 46, "raman_active": false, "kinetic_energy": "F 86%"}, {"frequency_cm-1": 671, "symmetry": "Bg", "relative_intensity": null, "raman_active": true, "kinetic_energy": "F 88%"}, {"frequency_cm-1": 671, "symmetry": "Bu (⊥ b)", "relative_intensity": 34, "raman_active": false, "kinetic_energy": "F 88%"}, {"frequency_cm-1": 674, "symmetry": "Ag", "relative_intensity": null, "raman_active": true, "kinetic_energy": "F 82%, Mo 18%"}, {"frequency_cm-1": 674, "symmetry": "Bg", "relative_intensity": null, "raman_active": true, "kinetic_energy": "F 83%, Mo 17%"}, {"frequency_cm-1": 677, "symmetry": "Au (∥ b)", "relative_intensity": 19, "raman_active": false, "kinetic_energy": "F 87%"}, {"frequency_cm-1": 692, "symmetry": "Bu (⊥ b)", "relative_intensity": 20, "raman_active": false, "kinetic_energy": "F 75%, Mo 25%"}, {"frequency_cm-1": 692, "symmetry": "Ag", "relative_intensity": null, "raman_active": true, "kinetic_energy": "F 77%, Mo 23%"}, {"frequency_cm-1": 697, "symmetry": "Au (∥ b)", "relative_intensity": 100, "raman_active": false, "kinetic_energy": "F 76%, Mo 24%"}, {"frequency_cm-1": 702, "symmetry": "Bg", "relative_intensity": null, "raman_active": true, "kinetic_energy": "F 89%"}, {"frequency_cm-1": 704, "symmetry": "Bu (⊥ b)", "relative_intensity": 47, "raman_active": false, "kinetic_energy": "F 92%"}, {"frequency_cm-1": 704, "symmetry": "Ag", "relative_intensity": null, "raman_active": true, "kinetic_energy": "F 92%"}, {"frequency_cm-1": 705, "symmetry": "Au (∥ b)", "relative_intensity": 8, "raman_active": false, "kinetic_energy": "F 92%"}, {"frequency_cm-1": 710, "symmetry": "Au (∥ b)", "relative_intensity": 3, "raman_active": false, "kinetic_energy": "F 85%, Mo 15%"}, {"frequency_cm-1": 711, "symmetry": "Bg", "relative_intensity": null, "raman_active": true, "kinetic_energy": "F 77%, Mo 23%"}, {"frequency_cm-1": 714, "symmetry": "Bu (⊥ b)", "relative_intensity": 7, "raman_active": false, "kinetic_energy": "F 89%"}, {"frequency_cm-1": 714, "symmetry": "Bg", "relative_intensity": null, "raman_active": true, "kinetic_energy": "F 90%"}, {"frequency_cm-1": 714, "symmetry": "Ag", "relative_intensity": null, "raman_active": true, "kinetic_energy": "F 89%"}, {"frequency_cm-1": 719, "symmetry": "Au (∥ b)", "relative_intensity": 6, "raman_active": false, "kinetic_energy": "F 78%, Mo 22%"}, {"frequency_cm-1": 750, "symmetry": "Ag", "relative_intensity": null, "raman_active": true, "kinetic_energy": "F 71%, Mo 29%"}, {"frequency_cm-1": 760, "symmetry": "Bu (⊥ b)", "relative_intensity": 3, "raman_active": false, "kinetic_energy": "F 71%, Mo 29%"}, {"frequency_cm-1": 764, "symmetry": "Bg", "relative_intensity": null, "raman_active": true, "kinetic_energy": "F 71%, Mo 29%"}, {"frequency_cm-1": 1069, "symmetry": "Au (∥ b)", "relative_intensity": 2, "raman_active": false, "kinetic_energy": "O 86%", "motion": "stretches Mo–O"}, {"frequency_cm-1": 1070, "symmetry": "Bu (⊥ b)", "relative_intensity": 52, "raman_active": false, "kinetic_energy": "O 86%", "motion": "stretches Mo–O"}, {"frequency_cm-1": 1071, "symmetry": "Ag", "relative_intensity": null, "raman_active": true, "kinetic_energy": "O 85%", "motion": "stretches Mo–O"}, {"frequency_cm-1": 1072, "symmetry": "Bg", "relative_intensity": null, "raman_active": true, "kinetic_energy": "O 86%", "motion": "stretches Mo–O"}, {"frequency_cm-1": 1082, "symmetry": "Ag", "relative_intensity": null, "raman_active": true, "kinetic_energy": "O 85%", "motion": "stretches Mo–O"}, {"frequency_cm-1": 1083, "symmetry": "Bu (⊥ b)", "relative_intensity": 22, "raman_active": false, "kinetic_energy": "O 85%", "motion": "stretches Mo–O"}, {"frequency_cm-1": 1084, "symmetry": "Bg", "relative_intensity": null, "raman_active": true, "kinetic_energy": "O 85%", "motion": "stretches Mo–O"}, {"frequency_cm-1": 1084, "symmetry": "Au (∥ b)", "relative_intensity": 3, "raman_active": false, "kinetic_energy": "O 85%", "motion": "stretches Mo–O"}]}, "ground_state": {"method": "r²SCAN+rVV10", "program": "dft", "energy_above_hull_meV_per_atom": 0, "magnetic_order": "none"}, "notes_on_the_results": {"notes": ["The Born charges, as means over directions and each element's atoms, are 4.66 for Mo, −0.83 for O and −0.96 for F. A line's dipole needn't follow from the mean Born charges, since their principal values run from −1.70 to −0.38 for O and from −2.64 to −0.35 for F.", "The remaining notes are on the crystal's structure and ground state.", "Its volume ends 8% smaller than in the measured structure from which it began. The calculation leaves out thermal and zero-point expansion."]}, "run_times": {"this_property": ["r²SCAN+rVV10 finite-difference Γ-point phonons with their ground state (48 atoms, 18 k-points): 19 min on 16 vCPUs (Intel Xeon).", "r²SCAN DFPT permittivity and Born charges with their ground state (48 atoms, 18 k-points, further k-points of its own for the field's response): 54 s on 16 vCPUs (AMD EPYC).", "Together these used 5.2 vCPU-hours."]}}